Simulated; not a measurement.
{"film": "amorphous InGaZnO₄ of low density (5.53 g/cm³)", "defect": "one added H", "method": "Plane-wave PAW DFT in VASP 6.6.1, with the potentials In_d, Ga_d_GW, Zn, O and H, at 450 eV, in a periodic amorphous cell of about 72 metal atoms, made self-consistent at the one k-point (¼, ¼, ¼). Each run begins with a rough one in PBEsol, which in a charged cell gives a BRMIX warning, as it starts from neutral atoms. Every run is a single point at a structure that r²SCAN relaxed in our DFT code, in a cell that a learned potential had quenched. A defect's structure is a minimum from a search about one site. It needn't be the lowest there, nor its charge the stable one. The cell has one defect for about 100 O, and a uniform background cancels any charge. Its O are matched to the perfect film's by the least movement, which also names any vacant site, and a distance from the defect is from the nearest of that site and its H. r²SCAN and LAK are meta-GGAs, and HSE06 is a screened hybrid. A shift is a core electron's binding energy, as XPS sees it, less its element's mean in the perfect cell. An initial-state shift has no hole, and is that of the depth of r²SCAN's 1s level, for the metals too. A shift with the hole comes from the cost in total energy of taking an electron from one atom's O 1s, In 3d, Ga 2p or Zn 2p shell and out of the cell, while the valence electrons relax, without spin, and the atoms and the other core electrons are held. That cost less the 1s level's depth is set against its mean over eight O, or two atoms of that metal, drawn at random from the perfect cell, and the difference is added to the initial-state shift. A defect's cell is aligned with the perfect one on the levels of the half of the atoms that lie furthest from the defect. The atoms described are any hydroxyl's O, the nearest metal to any H on metal and, where electrons are trapped, the nearby metal or pair of metals whose spheres gain most s electrons in r²SCAN. Beside an H, those must also match the metals that hold the electrons in our DFT code. If that leaves no O or no metal, the most changed one is added, which is that within 4 Å whose 1s level the defect moves most, up or down. In, Ga and Zn count as bonded to O within 2.65, 2.35 and 2.5 Å, and to H within 2.45, 2.2 and 2.25, and H to O within 1.3.", "film's_making": "The film is modelled by 8 cubic, periodic and stoichiometric cells of 168 atoms, with no surface and no hydrogen of their own. A learned potential cooled each from a melt, at 10 K/ps from 1,900 to 700 K, in a swollen box that it then released, which left it less dense, with wider voids. r²SCAN relaxed the cells to zero pressure, though a cube keeps a shear stress of about 1 GPa, and aged them: it put a vacancy (neutral, and +2) or a proton at each O, or a hydride beside each metal atom, relaxed, undid that and relaxed again, and kept any form that was over 0.04 eV lower with no O–O or metal–metal bond. A wider search can still find lower ones. A sputtered or ALD film isn't made so, and its structure may differ.", "known_errors": "An initial-state shift can have the wrong sign beside a defect: in our first 450 or so defects, r²SCAN's hole added 0.4 to 1.0 eV at a hydroxyl, and took 0.3 to 1.0 eV from a metal with trapped electrons, 0.2 ± 0.1 from a hydride's metal and 0.1 ± 0.2 from an O beside a vacancy. Beside a charged defect that was alone, with no free carriers, the shifts would be roughly 0.2 eV higher for each positive charge and lower for each negative one, which can be 100% of them, and that isn't added. The few drawn atoms leave the zero of the shifts with a hole unsure by about 0.04 eV, or 8% of a shift of 0.5 eV. In five defects' cells, a cutoff of 600 eV or four k-points moved r²SCAN's shifts by at most 0.01 eV, or 2% of their mean size. Between gases, such shifts were within about 5% of those of PySCF with all electrons, though each metal had only two or three gases. No larger cell was tried, and no second code has repeated a film.", "lab_check": "Against hydroxyls' measured O 1s shifts in eight crystalline hydroxides and oxyhydroxides, r²SCAN's were 14% (0.16 eV) off on average, mostly too small, which passes our bar of 25%. LAK's and HSE06's were 12% off. In amorphous InGaZnO₄, ZnGa₂O₄ and ZnAl₂O₄, seven separations of O 1s from a metal's line, less the same in that metal's own oxide, were 92% (0.23 eV) off in r²SCAN, which misses that bar, though the sources themselves scatter by 0.1 to 0.3 eV. The shifts of metal–metal bonds in GaSe and InSe had the right sign and were 33% too small, but are too few for a test. No shift at a vacancy or a hydride was checked.", "series": "XPS shifts: added H atoms in amorphous InGaZnO₄ of low density (5.53 g/cm³)", "cell": {"name": "cell 5, site 101", "atoms_with_no_defect": "In24 Ga24 Zn24 O96", "side_Å": 13.09, "film's_density_g/cm³": 5.53}, "charge": "−1", "hydrogen_is": "a hydroxyl", "atoms_within_4_Å_of_the_defect_or_described_below,_by_their_numbers_in_this_cell,_xyz_in_Å": "H 168: 0.00 0.00 0.00; O 101: 0.74 -0.70 0.04; O 104: -0.79 1.39 0.12; Ga 46: 2.15 0.45 -0.40; Zn 51: -1.90 0.48 1.44; O 74: -2.06 -0.62 -1.58; In 14: 0.14 -2.13 1.66; Ga 36: 0.18 2.36 1.45; O 147: -1.75 -1.36 1.71; O 158: 1.95 1.89 0.71; Zn 65: -0.91 0.47 -2.71; O 112: -0.29 1.24 2.85; Zn 61: -1.64 -2.47 -1.30; O 114: -0.05 -3.28 -0.28; Zn 68: -0.99 3.06 -0.96; O 89: 2.58 0.72 -2.16; O 127: -0.33 2.27 -2.63; O 72: 3.55 -0.52 0.39; O 164: 0.39 -0.66 -3.65; Ga 41: 1.36 -3.23 -1.50", "about_this_form": ["A wider search in r²SCAN has since found a lower form at this site and charge.", "Its H is bonded as at charge +1, and metals nearby trap the two further electrons. Except in Ga-rich films with no In, such forms nearly always lie over their site's form at +1 in HSE06, even with the Fermi level at the conduction edge.", "The film doesn't go back once this defect is undone, so its changes include a lasting rearrangement."], "atoms": [{"line": "O 1s of atom 101", "is": "a hydroxyl's O", "neighbours_(and_how_many_O_each_metal_has)": "Ga at 1.87 Å (4 O), In at 2.24 Å (6 O); H at 1.019 Å", "from_the_defect_Å": 1.02, "in_the_perfect_film": "Ga at 1.89 Å (4 O), Ga at 1.93 Å (4 O), In at 2.13 Å (6 O), In at 2.39 Å (5 O)", "moved_from_there_Å": 1.11, "initial-state_shift_in_r²SCAN_eV": 0.66, "of_which_the_change_from_the_perfect_film_eV": -0.21, "shift_with_the_hole_eV": {"r²SCAN": 1.02, "LAK": 1.14, "HSE06": 1.05}}, {"line": "Ga 2p of atom 41", "is": "a metal with a share of the trapped electrons", "neighbours": "O at 1.87 and 2.03 Å; nearest metal Zn at 2.53 Å", "from_the_defect_Å": 3.81, "in_the_perfect_film": "O at 1.79, 1.80, 1.89 and 1.93 Å; nearest metal In at 3.04 Å", "moved_from_there_Å": 0.74, "s_electrons_gained_in_r²SCAN": 0.29, "initial-state_shift_in_r²SCAN_eV": 0.71, "of_which_the_change_from_the_perfect_film_eV": 0.17, "shift_with_the_hole_eV": {"r²SCAN": 0.31, "LAK": 0.34, "HSE06": 0.33}}], "other_atoms_within_4_Å": {"columns": "the atom (and its neighbours), its distance from the defect in Å, its initial-state shift in r²SCAN, and the change in that from the perfect film, in eV", "rows": ["O 104 (GaZn2, was GaZn3) 1.60 -0.59 -0.53", "Ga 46 (4 O) 2.23 0.16 -0.06", "Zn 51 (4 O) 2.43 -0.06 -0.04", "O 74 (GaZn2) 2.67 -0.13 -0.01", "In 14 (6 O) 2.71 0.57 0.24", "Ga 36 (5 O) 2.78 -0.53 -0.17", "O 147 (In2Zn) 2.80 -0.44 0.05", "O 158 (InGa2) 2.81 -0.33 -0.41", "Zn 65 (4 O) 2.89 0.12 0.08", "O 112 (GaZn3) 3.13 -0.51 -0.04", "Zn 61 (4 O) 3.24 0.41 0.39", "O 114 (In2GaZn) 3.29 0.51 0.26", "Zn 68 (4 O, was 5 O) 3.35 -0.53 -0.58", "O 89 (InGa2, was Ga2Zn) 3.45 -0.03 -0.27", "O 127 (GaZn2, was GaZn3) 3.49 -0.29 -0.43", "O 72 (In2Ga) 3.61 0.58 0.25", "O 164 (Ga2Zn) 3.73 0.18 -0.17"]}, "initial-state_shifts_in_r²SCAN_of_the_cell's_95_O_other_than_a_hydroxyl's": {"mean_change_from_the_perfect_film_of_the_10_within_4_Å_eV": -0.13, "greatest_eV": {"here": 1.29, "at_the_same_sites_in_the_perfect_film": 0.98}, "number_over_+0.8_eV": {"here": 2, "at_the_same_sites_in_the_perfect_film": 3}}, "rough_addition_to_the_shifts_beside_the_defect_if_it_were_alone,_with_no_background_or_free_carriers,_as_a_point_charge_in_the_film's_calculated_static_permittivity_eV": -0.24, "mean_seconds_for_one_hole_on_16_vCPUs,_with_the_last_two_starting_from_r²SCAN's_orbitals": {"the start in PBEsol": 248, "r²SCAN": 444, "LAK": 530, "HSE06": 2489}, "run_times": ["r²SCAN ground state, with core levels and field gradients, in VASP, 2 runs (168 to 169 atoms): 653 to 668 s each on 16 vCPUs (Intel Xeon).", "single points with a core hole in r²SCAN, then LAK, then HSE06, in VASP, 2 runs (169 atoms): 3,482 to 3,942 s each on 16 vCPUs (Intel Xeon).", "LAK ground state, with core levels and field gradients, in VASP (169 atoms): 1,279 s on 16 vCPUs (AMD EPYC).", "HSE06 ground state, with core levels and field gradients, in VASP (169 atoms): 3,550 s on 16 vCPUs (AMD EPYC)."]}